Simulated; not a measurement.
{"title": "Selective deposition: Ru(EtCp)₂ [bis(ethylcyclopentadienyl)ruthenium] on a layer of the inhibitor acetone on bare Ru(0001)", "layer": {"each_molecule_binds_by": "acetone → C₃H₅O* + ½ H₂", "molecules_in_the_full_cell": 7, "molecules_per_nm2": 4.4, "note": "The layer is taken as given here, whether or not it would form and last at a process's temperature."}, "notation": "A star marks what is bound to the surface, and an inhibitor's group is written as its formula in square brackets.", "series": [{"series": "Selective deposition: Ru(EtCp)₂ [bis(ethylcyclopentadienyl)ruthenium] on a layer of acetone on each surface", "what_changes": "the surface"}, {"series": "Selective deposition: each precursor on a layer of acetone on bare Ru(0001)", "what_changes": "the precursor"}, {"series": "Selective deposition: Ru(EtCp)₂ [bis(ethylcyclopentadienyl)ruthenium] on a layer of each inhibitor on bare Ru(0001)", "what_changes": "the inhibitor"}], "method": {"slab": "The slab was cut from the bulk crystal, with 4 atomic layers. The lowest 2 are held at the bulk's places. Its pattern was then repeated in a wider cell. Learned potentials proposed the layer's packing. For this record DFT relaxed all but the 50 held atoms of the slab's 163 (Ru₁₀₀C₂₁H₃₅O₇), in a periodic cell of 13.49 by 13.49 Å at 120° (1.57 nm²) that is 30 Å high. Those atoms and that height are the full layer's.", "dft": "Plane-wave PAW DFT, with a cutoff of 540 eV (around which the plane waves fade out), a 2×2 mesh of k-points shifted from Γ by 0.5 and 0.5 of a step, Gaussian smearing of 0.2 eV and a dipole correction. Each gas is one molecule in a box, at the same cutoff. Structures were converged on r²SCAN+rVV10's own forces, to 0.05 eV/Å, or at worst 0.1, unless a doubt says otherwise, by our optimiser, in which a learned potential only chooses the next point. Each energy is then a single point with a search for lower electronic states, magnetic ones included. The values in optB88-vdW and rev-vdW-DF2 are such single points on r²SCAN+rVV10's structures, and not those methods' own minima or saddles.", "search": "The structures were proposed by the potential PET-MAD (PET-MAD-S 1.6, learned from r²SCAN without spin), with D3(BJ) added. For binding, the whole precursor was dropped on the layer from up to 28 starts, and the lowest were briefly annealed with the layer. A reaction's own start counts as bound too, unless the potential's way in to it has a hump that would hinder it. A lower start behind such a hump is noted, or listed as a reaction if it binds by over 1.8 eV. Each search's energies count from the lowest, in DFT, of a few forms of the layer alone, among them any lower one that it had itself made. These reactions were searched, unless a note says otherwise: the sort that is fastest on the clean face and up to two others, at the roomiest places that the layer leaves, and the likeliest of a few sorts of attack on the inhibitor. For each, the precursor was lowered into the layer from up to 28 starts, held with its bonds half made, and annealed. The lowest structures were climbed to saddles, or scanned along those bonds. Where the top was low, the precursor was also drawn back out by stages, to look for a higher point on its way in. DFT then converged the best path's top and its products, but didn't follow the path between them. A saddle has a negative curvature in DFT along the reacting bonds, and may have soft unstable motions besides. Where none was reached, the top is a structure that springs held, without the springs' energy, which can lie above or below the true saddle. Where the way in has a top too, the values are for the one whose free energy at 500 K is estimated to be higher, and each rate takes whichever is higher by its own method and temperature. A second learned potential also annealed some of the best structures, and its structure is used where DFT found that clearly lower. A lower pose or path, or another reaction altogether, may exist.", "states": "All of these are r²SCAN+rVV10's, unless a key names another method. An atom's number is its place in the cell, and a bonded neighbour is any atom within about 1.3 times the sum of the covalent radii, which at a saddle can be a mere contact. Energies count from the surface before the step, with any arriving gas far away. The dipole is the whole cell's, and is positive where its positive end is on top. The room above a site is the mean distance to the inhibitors' nearest heavy atom from points 1.5, 3 and 4.5 Å above it, each counted up to 6 Å. Positions are those of the precursor and the atoms that hold it, with the vacuum along +z.", "rates": "Rates are by transition-state theory, from each named method's energies on r²SCAN+rVV10's structures, with a value for each temperature. The spread is the range of the methods' logarithms. rev-vdW-DF2 and optB88-vdW are close kin, so their agreement shows little. Gases are ideal, with their translation, rigid rotation, symmetry number and spin. Estimated vibrations come from a rule of ours, which turns a gas's rigid motions into soft vibrations and is fitted to calculated ones, so their prefactors are only typical ones. On 919 calculated states, most of them outside that fit, it misses the free energy's thermal part by 12% on average (about 13-fold in a rate at 280 °C), and by far more with bulky ligands, so it's shifted to match a like calculated state where there is one. For a bulky precursor that is bonded or reacting on an insulator's layer, that shift instead comes from fits of ours to how tightly its structure is held, made on about 4,000 calculated states. With each face left out in turn, they miss those states' thermal part by 5% on average (about threefold in a rate at 250 °C). They're less sure in the most crowded states, and at a top that is no saddle. On a conductor's layer the same fits are used, and are less sure, since they were made on insulators. They're corrected there by half of their mean miss on the clean face, for that precursor or else for others. Every site is taken to cover 0.2 nm², to match the calculated one, to ignore its neighbours and to trap each molecule that strikes it while it's empty. Desorption follows from that by detailed balance. “At once” marks a constant over kT/h, about 10¹³ s⁻¹, where this theory fails and no spread is given. A reaction's rate is how fast an unreacted site is converted for good, if that were its only reaction. A product can fall back until its by-product leaves, or until a further step uses it up, which is assumed to take a second. Only the time that a site spends unreacted is counted, so a rate can exceed that step's. An H atom that splits off an arriving molecule on a metal is assumed not to return. The rate includes the wait for a molecule, so it can't exceed the collisions, and methods that all reach that limit may still differ on the barrier. Tunnelling, other conformers and a weakly bound molecule's free gliding are left out, so the spread isn't the whole error. These are single steps on an ideal face, and not rates of growth."}, "known_errors": ["This method's transition states missed our check against measurements: r²SCAN+rVV10 put 18 of 19, mostly of small molecules on silicon and metals, lower against the gas than experiments do, and was off by 0.38 eV on average (76% of their mean size, or 3.7 decades in a rate at 250 °C), and rev-vdW-DF2 by 0.30 eV (59%). A second check judged r²SCAN+rVV10's mean errors by pass marks that we fixed beforehand. Its measurements are mostly of small molecules, and its desorptions mostly of weakly bound ones, near 200 K. The 55 free-energy barriers to desorption from metals were 22% off, mostly too high, which passes, but is no better than guessing one value for all (rev-vdW-DF2 was 30% off, mostly too low, and misses). Without Au and Ag r²SCAN+rVV10's error is 32%, which would miss. The 31 on bare oxides and graphite were 18% off, which passes (rev-vdW-DF2 was 29% off, and misses). The 20 prefactors of desorption were 1.5 decades off, mostly too high, which only just passes, but is no better than guessing one value for all. The 16 free-energy barriers to a first reaction on metals were 26% off, mostly too low, which misses (rev-vdW-DF2 was 26% off, mostly too low, and misses). The 14 free-energy barriers to a layer's decomposition on metals were 51% off, mostly too high, which misses, and is no better than guessing one value for all (rev-vdW-DF2 was 50% off, and misses). The worst was four times too high, in a perfect layer that left its fragments no free site, and 3 more layers gave no value. The 10 chances that a precursor reacts at a collision were 4.2 decades off, too high in 8, which misses, and is no better than guessing one value for all (rev-vdW-DF2 was 4.0 decades off, too high in 8, and misses). About half of those references are our estimates from the dose that saturates a face, whereas the calculation is for its best site. The 12 chances that H₂ or CH₄ reacts at a collision with a metal were 1.6 decades off, too high in 12, which passes (rev-vdW-DF2 was 1.0 decades off, too high in 10, and passes). The 43 full layers' densities were 27% off, which misses. On metals the outcome was right for 42 of 43 molecules that react on heating, and 18 of 27 that leave whole, which misses. Another 5 of its slowest cases hadn't ended. No rate was checked for a precursor of Mo, Ru or Hf, on a native oxide, or for any precursor on a layer.", "The layer is one packing in a small periodic cell, on an ideal slab, and a missing molecule repeats in every cell. A real layer has a range of gaps, and boundaries and dirt, and can spread aside to make room. A co-reactant can also change it, as by hydrolysing a silane's remaining ligands. So these numbers don't say whether a real film grows. No barrier in a layer has been checked against a measurement.", "Forty cases on layers were searched again, from another seed and with twice the effort. In r²SCAN+rVV10, 76 bound states moved by 0.06 eV on average (5% of the binding), and three were lower by 0.2 to 0.9 eV. 126 reactions' tops moved by 0.15 eV (13% of their mean distance from the gas's level): 12 were lower by 0.2 to 1.3 eV, and 14 higher by 0.2 to 1.0. So the fastest rate at 250 °C moved over a hundredfold on 17 of 75 faces. Both searches share their potentials and their rules for sites, and can miss the same path.", "Outside the rates, energies are electronic ones, extrapolated to no smearing, with no zero-point, thermal or entropy terms and no spin–orbit coupling. They hold for this slab and coverage, and the slab's size wasn't varied for this case.", "These are calculated steps on ideal slabs, and no forecast of whether or where a film grows, even where the methods agree. A rule that we built on such steps called 22 of 50 published cases of selective deposition rightly (44%), where always saying “no selectivity” gets 25."], "on_the_full_layer": {"the_layer_alone": {"room_above_the_roomiest_site_Å": 2.6, "work_function_eV": 3.14, "dipole_e_Å": 1.7}, "binding": {"value": {"quantity": "adsorption energy of the whole precursor, which is negative where it binds", "eV": {"r²SCAN+rVV10": -0.81, "optB88-vdW": -0.93, "rev-vdW-DF2": -0.69}, "agreement": "The slab's 3 methods with dispersion agree on the sign, and span 0.24 eV, or 30% of r²SCAN+rVV10's value."}, "held_by": "no bond or hydrogen bond, going by distances", "shortest_distances_Å": {"its H to an inhibitor's O": 2.44}, "height_of_its_Ru_above_the_undisturbed_layer's_highest_heavy_atom_Å": 1.7, "bader_charge_of_the_bound_molecule_e": 0.0}, "reactions": [{"sort": "scission of one of its C–H bonds", "equation": "Ru(EtCp)₂ → C₁₄H₁₇Ru* + H*, by C–H scission"}, {"sort": "an attack at the O that anchors the inhibitor, with a ligand going to the face's Ru", "equation": "[C₃H₅O]* + Ru(EtCp)₂ → EtCp* + [C₃H₅O]Ru(EtCp)*", "outcome": "Its products didn't keep their bonds as DFT relaxed them."}], "not_searched": ["The clean face's reaction Ru(EtCp)₂ → Ru(EtCp)* + EtCp* wasn't searched here."], "rates": {"celsius": [150, 250, 350], "gas_pressure_Pa": 10, "log10_collisions_with_a_site_per_second": [4.2, 4.1, 4.1], "the_whole_molecule": {"vibrations": "estimated", "entropy_of_adsorption_J_per_mol_K_at_250_C_and_1_bar": -198, "desorption": {"log10_prefactor_per_second_at_250_C": 18.2, "arrhenius_activation_energy_eV_at_250_C": {"r²SCAN+rVV10": 0.7, "rev-vdW-DF2": 0.58, "optB88-vdW": 0.82}, "log10_rate_constant_per_second": {"r²SCAN+rVV10": [9.9, 11.5, 12.6], "rev-vdW-DF2": [11.3, 12.7, "at once"], "optB88-vdW": [8.4, 10.3, 11.6], "spread": [2.9, 2.4, null]}}, "log10_share_of_sites_taken_if_it_did_not_react": {"r²SCAN+rVV10": [-5.7, -7.4, -8.5], "rev-vdW-DF2": [-7.2, -8.5, -9.5], "optB88-vdW": [-4.3, -6.2, -7.5], "spread": [2.9, 2.3, 2.0]}}, "reactions": [{"equation": "Ru(EtCp)₂ → C₁₄H₁₇Ru* + H*, by C–H scission"}]}}, "on_the_layer_with_one_molecule_missing": {"the_layer_alone": {"room_above_the_roomiest_site_Å": 2.7, "work_function_eV": 3.44, "dipole_e_Å": 1.44}, "binding": {"value": {"quantity": "adsorption energy of the whole precursor, which is negative where it binds", "eV": {"r²SCAN+rVV10": -1.06, "optB88-vdW": -1.37, "rev-vdW-DF2": -0.99}, "agreement": "The slab's 3 methods with dispersion agree on the sign, and span 0.38 eV, or 36% of r²SCAN+rVV10's value."}, "held_by": "no bond or hydrogen bond, going by distances", "shortest_distances_Å": {"its H to an inhibitor's H": 2.07}, "height_of_its_Ru_above_the_undisturbed_layer's_highest_heavy_atom_Å": 1.8, "bader_charge_of_the_bound_molecule_e": -0.02}, "reactions": [{"sort": "scission of one of its C–H bonds", "equation": "Ru(EtCp)₂ → C₁₄H₁₇Ru* + H*, by C–H scission", "outcome": "DFT converged a saddle.", "doubts": ["Some of these results are doubtful; see the notes after them."], "values": [{"quantity": "energy of the saddle, from the layer and the gas apart", "eV": {"r²SCAN+rVV10": -0.2, "optB88-vdW": -0.3, "rev-vdW-DF2": -0.06}, "agreement": "The slab's 3 methods with dispersion agree on the sign, and span 0.24 eV, or 120% of r²SCAN+rVV10's value."}, {"quantity": "barrier, from the bound precursor to the saddle", "eV": {"r²SCAN+rVV10": 0.86, "optB88-vdW": 1.07, "rev-vdW-DF2": 0.93}, "agreement": "The slab's 3 methods with dispersion span 0.21 eV, or 24% of r²SCAN+rVV10's value."}, {"quantity": "that top less the same reaction's on the clean face, each from its own reactants apart, in its own cell and at its own best site, which needn't be the same one", "eV": {"r²SCAN+rVV10": 2.75, "optB88-vdW": 2.1, "rev-vdW-DF2": 2.46}, "agreement": "The slab's 3 methods with dispersion agree on the sign, and span 0.65 eV, or 24% of r²SCAN+rVV10's value."}, {"quantity": "reaction energy with all the products on the surface, from the layer and the gas apart", "eV": {"r²SCAN+rVV10": -0.98, "optB88-vdW": -0.72, "rev-vdW-DF2": -0.59}, "agreement": "The slab's 3 methods with dispersion agree on the sign, and span 0.39 eV, or 40% of r²SCAN+rVV10's value."}], "states": [{"state": "the reaction's top", "energy_eV": -0.2, "lengths_Å": {"C161–H170": 1.56, "H170–Ru78": 1.68, "C161–Ru78": 2.16}, "height_of_its_Ru_above_the_undisturbed_layer's_highest_heavy_atom_Å": 0.7, "bonded_neighbours_Å": {"Ru78": "H170 1.68, C161 2.16, 9 Ru at 2.68 to 2.75", "C161": "C162 1.44, C160 1.45, Ru78 2.16, Ru155 2.28", "H170": "Ru78 1.68"}, "bader_charges_e": {"Ru78": 0.1, "C161": -0.26, "H170": -0.01}, "work_function_eV": 3.3, "dipole_e_Å": 1.58}, {"state": "the products on the surface", "energy_eV": -0.98, "lengths_Å": {"C161–H170": 2.77, "H170–Ru78": 1.84, "C161–Ru78": 2.12}, "height_of_its_Ru_above_the_undisturbed_layer's_highest_heavy_atom_Å": 0.4, "bonded_neighbours_Å": {"Ru78": "H170 1.84, C161 2.12, 9 Ru at 2.60 to 2.78", "C161": "C162 1.45, C160 1.46, Ru78 2.12, Ru155 2.27", "H170": "Ru83 1.82, Ru78 1.84, Ru82 1.86"}, "bader_charges_e": {"Ru78": 0.22, "C161": -0.33, "H170": -0.25}, "work_function_eV": 3.18, "dipole_e_Å": 1.67}], "positions_Å": {"the reaction's top": "Ru78 6.73 0.78 12.51; Ru155 6.10 1.24 16.60; C156 7.49 -0.43 16.69; C157 6.16 -0.92 16.58; C158 5.44 -1.84 17.52; C159 5.94 -1.79 18.95; C160 5.64 -0.43 15.34; C161 6.65 0.29 14.61; C162 7.77 0.33 15.51; H163 8.18 -0.60 17.51; H164 4.37 -1.61 17.48; H165 5.54 -2.86 17.14; H166 5.89 -0.77 19.35; H167 6.98 -2.11 19.02; H168 5.35 -2.44 19.60; H169 4.66 -0.69 14.98; H170 6.16 1.58 13.87; H171 8.70 0.84 15.31; C172 4.47 2.70 16.71; C173 4.49 1.91 17.91; C174 3.35 1.08 18.41; C175 2.33 1.92 19.18; C176 5.74 2.14 18.56; C177 6.50 3.07 17.77; C178 5.71 3.41 16.63; H179 3.67 2.74 16.00; H180 2.86 0.59 17.56; H181 3.73 0.28 19.05; H182 1.94 2.72 18.55; H183 2.79 2.38 20.06; H184 1.49 1.31 19.51; H185 6.06 1.70 19.49; H186 7.47 3.46 18.01; H187 6.00 4.08 15.84"}, "notes_on_the_results": {"doubts": ["Its saddle wasn't followed down to the reactants and the products.", "The search moved inhibitors by up to 2.5 Å across the face, and the energies include that. No barrier to those moves was calculated, so the layer may block more than this shows."]}}, {"sort": "an attack at the O that anchors the inhibitor, with a ligand going to the face's Ru", "equation": "[C₃H₅O]* + Ru(EtCp)₂ → EtCp* + [C₃H₅O]Ru(EtCp)*", "outcome": "Its products didn't keep their bonds as DFT relaxed them."}], "not_searched": ["The clean face's reaction Ru(EtCp)₂ → Ru(EtCp)* + EtCp* wasn't searched here."], "rates": {"celsius": [150, 250, 350], "gas_pressure_Pa": 10, "log10_collisions_with_a_site_per_second": [4.2, 4.1, 4.1], "the_whole_molecule": {"vibrations": "estimated", "entropy_of_adsorption_J_per_mol_K_at_250_C_and_1_bar": -198, "desorption": {"log10_prefactor_per_second_at_250_C": 18.2, "arrhenius_activation_energy_eV_at_250_C": {"r²SCAN+rVV10": 0.95, "rev-vdW-DF2": 0.88, "optB88-vdW": 1.26}, "log10_rate_constant_per_second": {"r²SCAN+rVV10": [6.9, 9.1, 10.5], "rev-vdW-DF2": [7.7, 9.8, 11.1], "optB88-vdW": [3.2, 6.1, 8.0], "spread": [4.5, 3.7, 3.1]}}, "log10_share_of_sites_taken_if_it_did_not_react": {"r²SCAN+rVV10": [-2.7, -5.0, -6.4], "rev-vdW-DF2": [-3.6, -5.6, -7.0], "optB88-vdW": [0.0, -2.0, -3.9], "spread": [3.6, 3.6, 3.1]}}, "reactions": [{"equation": "Ru(EtCp)₂ → C₁₄H₁₇Ru* + H*, by C–H scission", "note": "By r²SCAN+rVV10 at 150 °C its H could return within a second, so its rate holds only if that H is carried off.", "vibrations": "estimated", "over_its_transition_state_from_the_bound_molecule": {"log10_prefactor_per_second_at_250_C": 12.7, "arrhenius_activation_energy_eV_at_250_C": {"r²SCAN+rVV10": 0.66, "rev-vdW-DF2": 0.73, "optB88-vdW": 0.87}, "log10_rate_constant_per_second": {"r²SCAN+rVV10": [4.8, 6.3, 7.4], "rev-vdW-DF2": [4.0, 5.7, 6.8], "optB88-vdW": [2.3, 4.3, 5.7], "spread": [2.5, 2.0, 1.7]}}, "log10_reverse_rate_constant_per_second": {"r²SCAN+rVV10": [3.9, 5.7, 6.9], "rev-vdW-DF2": [6.9, 8.1, 8.9], "optB88-vdW": [8.2, 9.1, 9.7], "spread": [4.3, 3.4, 2.8]}, "log10_chance_that_a_colliding_molecule_reacts_before_it_leaves": {"r²SCAN+rVV10": [-2.1, -2.8, -3.2], "rev-vdW-DF2": [-3.7, -4.1, -4.3], "optB88-vdW": [-0.9, -1.8, -2.4], "spread": [2.8, 2.3, 1.9]}, "log10_rate_per_site_per_second": {"r²SCAN+rVV10": [2.1, 1.4, 0.9], "rev-vdW-DF2": [0.4, 0.0, -0.2], "optB88-vdW": [2.3, 2.3, 1.7], "spread": [1.9, 2.3, 1.9]}}]}}, "run_times": ["annealing of the layer with the learned potential PET-MAD and D3(BJ), 2 runs (154 to 163 atoms): 328 to 1,314 s each on 16 vCPUs (AMD EPYC, Intel Xeon).", "search for the precursor's poses on the layer with the learned potential PET-MAD and D3(BJ), 2 runs (187 to 196 atoms): 845 to 1,046 s each on 16 vCPUs (AMD EPYC, Intel Xeon).", "search for the precursor's reaction in the layer with the learned potential PET-MAD and D3(BJ), 4 runs (187 to 196 atoms): 3,417 to 4,783 s each on 16 vCPUs (AMD EPYC).", "r²SCAN+rVV10 relaxation of a molecule in the DFT code, with the learned potential PET-MAD choosing the steps, 2 runs (33 atoms): 48 to 336 s each on 16 vCPUs (AMD EPYC).", "r²SCAN+rVV10 single point of a molecule in the DFT code, with a search for lower electronic states (33 atoms): 36 s on 16 vCPUs (AMD EPYC).", "r²SCAN+rVV10 relaxation, with the learned potential PET-MAD choosing the steps, 18 runs (154 to 196 atoms): 116 to 2,104 s each on 16 vCPUs (AMD EPYC, Intel Xeon).", "anneals by molecular dynamics, and relaxations with a learned potential, and not DFT, 6 runs (187 to 196 atoms): 155 to 194 s each on one shared H100.", "r²SCAN+rVV10 single point, with a search for lower electronic states, 8 runs (154 to 196 atoms): 1,915 to 6,206 s each on 16 vCPUs (AMD EPYC, Intel Xeon).", "r²SCAN+rVV10 search for a saddle in the DFT code, with the learned potential PET-MAD choosing the steps, 4 runs (187 to 196 atoms): 594 to 1,486 s each on 16 vCPUs (AMD EPYC, Intel Xeon).", "rev-vdW-DF2 single point, with a search for lower electronic states, 8 runs (154 to 196 atoms): 1,099 to 4,043 s each on 16 vCPUs (AMD EPYC, Intel Xeon).", "optB88-vdW single point, with a search for lower electronic states, 7 runs (154 to 196 atoms): 964 to 3,049 s each on 16 vCPUs (AMD EPYC, Intel Xeon).", "rev-vdW-DF2 single point of a molecule in the DFT code, with a search for lower electronic states (33 atoms): 32 s on 16 vCPUs (AMD EPYC).", "optB88-vdW single point of a molecule in the DFT code, with a search for lower electronic states (33 atoms): 22 s on 16 vCPUs (AMD EPYC).", "a run of the DFT code that needed more memory (196 atoms): 1,959 s on 16 vCPUs (Intel Xeon).", "optB88-vdW single point, with a search for lower electronic states (196 atoms): 1,511 s on 32 vCPUs (Intel Xeon)."]}